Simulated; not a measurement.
{"formula": "SrMgCdCl6", "space_group": "P-31c", "property": "spin–orbit splittings at the band edges", "method": {"name": "r²SCAN with spin–orbit coupling", "program": "dft", "known_error": "In our tests on 11 semiconductors with no atom heavier than tellurium, r²SCAN's split-off energies were typically 5% under the measured ones (in Carrier and Wei, arXiv:cond-mat/0403409), while its gaps are usually too narrow, and its spin splittings have had only one test against measurement (Sakano et al., arXiv:1205.3005)."}, "notes": ["The bands, and so the gap, were made self-consistent with spin–orbit coupling, with no atom moved.", "The crystal has an inversion, which with time reversal keeps every level twofold, so no band's spins are split.", "The remaining notes are on the crystal's structure and ground state.", "The gap of a halide in r²SCAN+rVV10 is typically 25 to 35% too narrow, by our tests."], "values": {"r²SCAN_gap_without_the_coupling_eV": 5.12, "r²SCAN_gap_with_the_coupling_eV": 5.1, "valence_top_at": "Γ", "conduction_bottom_at": "Γ", "valence_spin_splitting_meV": 0, "valence_spin_splitting_coefficient_α_eV_Å": 0, "conduction_spin_splitting_meV": 0, "conduction_spin_splitting_coefficient_α_eV_Å": 0}, "structure": {"cell": {"a": 6.59, "c": 12.415}, "sites": [["Sr", "2b", 0, 0, 0], ["Mg", "2c", "1/3", "2/3", 0.25], ["Cd", "2d", "2/3", "1/3", 0.25], ["Cl", "12i", 0.0138, 0.367, 0.1336]], "relaxed_in": "r²SCAN+rVV10", "starting_structure": "a calculated one from the Alexandria database"}, "ground_state": {"method": "r²SCAN+rVV10", "program": "dft", "energy_above_hull_meV_per_atom": 24, "magnetic_order": "none"}, "notes_on_the_results": {"notes": ["Without the coupling, neither edge is a threefold level that lies clear of the other bands, so no split-off energy is given."]}, "run_times": {"this_property": ["r²SCAN single point, 2 runs (18 atoms): 12 s (32 k-points) and 18 s (108 k-points) on 4 vCPUs (Intel Xeon).", "r²SCAN single point with band energies (18 atoms, 32 k-points, bands at 30 k-points): 16 s on 16 vCPUs (Intel Xeon).", "r²SCAN single point with band energies (18 atoms, 32 k-points, bands at 3 k-points): 16 s on 4 vCPUs (Intel Xeon).", "r²SCAN+SOC single point with band energies (18 atoms, 32 k-points, with a search for the band edges over many further k-points): 25 s on 16 vCPUs (Intel Xeon).", "Together these used 14 vCPU-minutes."]}}